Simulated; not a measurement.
{"material": "amorphous Co₅₉Y₂₅B₁₆", "nominal_atomic_percent": {"B": 16.0, "Co": 59.0, "Y": 25.0}, "how_its_cells_were_made": "The learned potential PET-OMat-S 1.0 cooled 4 melts of about 100 atoms (starting temperature 3100 to 3500 K) at 86 to 96 K/ps, with its pressure corrected to DFT's, to 45% of their starting temperature, and then to 300 K in a few ps. VASP, in r²SCAN at one k-point, with collinear spin from a ferromagnetic start, then relaxed each glass's atoms and volume at 0 K. So fast a quench leaves more disorder than a real glass has, and the composition may really crystallise or unmix.", "cell": "Number 2 of 4. One cell's values scatter about the glass's.", "atoms_in_the_cell": {"B": 16, "Co": 59, "Y": 25}, "structure": {"method": "A learned potential's quench, relaxed in r²SCAN by VASP.", "cubic_cell_side_angstrom": 11.405, "positions_angstrom": {"B": [[4.24, 6.09, 2.87], [0.95, 10.17, 5.32], [0.62, 6.32, 1.5], [3.05, 4.09, 10.84], [8.72, 0.56, 10.54], [10.0, 2.9, 7.24], [8.46, 5.34, 9.36], [5.94, 1.43, 10.73], [1.71, 2.04, 8.79], [11.0, 5.31, 5.2], [9.25, 6.34, 10.62], [7.43, 9.31, 6.14], [9.07, 8.84, 6.28], [2.85, 6.21, 6.36], [2.1, 0.36, 11.25], [8.05, 3.7, 9.61]], "Co": [[4.44, 5.81, 7.52], [1.14, 9.97, 7.46], [3.56, 6.91, 4.56], [1.8, 8.13, 6.23], [11.21, 1.93, 8.51], [6.95, 11.21, 11.3], [0.93, 7.91, 0.15], [0.46, 10.39, 0.22], [5.35, 0.15, 3.7], [2.24, 5.74, 2.72], [6.47, 10.96, 5.53], [2.59, 2.13, 10.5], [1.06, 3.9, 9.96], [4.19, 0.73, 0.11], [7.76, 7.17, 9.55], [9.55, 4.3, 10.96], [4.83, 10.03, 11.07], [10.21, 4.18, 8.79], [5.74, 9.37, 7.27], [7.98, 8.73, 7.96], [4.76, 3.06, 11.01], [1.55, 0.51, 4.64], [10.2, 9.47, 8.04], [2.58, 9.8, 10.65], [5.6, 10.45, 1.76], [10.37, 11.26, 9.52], [9.04, 2.02, 9.1], [4.06, 7.91, 6.74], [1.55, 0.9, 7.1], [3.6, 1.49, 3.98], [11.31, 5.43, 3.24], [6.32, 9.29, 9.61], [7.79, 2.33, 11.19], [2.05, 5.57, 0.25], [6.4, 2.63, 9.3], [6.17, 5.8, 3.05], [3.09, 1.99, 6.03], [10.12, 8.19, 10.46], [10.6, 8.73, 1.41], [7.7, 10.72, 2.6], [8.56, 1.08, 1.49], [6.44, 5.13, 8.96], [5.3, 1.42, 6.12], [11.39, 5.93, 10.49], [10.06, 6.48, 1.09], [10.96, 8.92, 5.81], [5.4, 7.25, 9.15], [3.87, 9.07, 8.87], [8.57, 9.79, 9.95], [0.61, 9.18, 9.54], [9.68, 4.05, 5.64], [1.29, 6.17, 5.07], [7.7, 4.76, 4.5], [8.5, 9.98, 4.63], [1.23, 0.17, 9.45], [4.36, 5.49, 10.26], [9.49, 10.6, 0.52], [4.17, 4.97, 1.27], [0.13, 4.4, 1.06]], "Y": [[2.48, 2.88, 1.72], [3.54, 10.41, 5.7], [7.33, 0.21, 8.2], [10.35, 0.34, 6.42], [11.02, 1.78, 0.06], [4.03, 0.34, 8.77], [10.72, 10.98, 3.11], [2.24, 6.84, 9.0], [9.07, 4.0, 2.28], [7.7, 8.38, 0.83], [6.8, 5.14, 0.21], [6.77, 6.69, 6.43], [2.84, 10.86, 2.15], [1.1, 4.04, 7.03], [5.8, 2.22, 1.94], [9.29, 7.22, 3.95], [5.75, 8.57, 3.81], [4.4, 4.28, 4.83], [10.23, 6.7, 7.65], [7.98, 1.56, 4.35], [4.04, 3.44, 8.34], [1.23, 8.22, 3.39], [0.28, 2.87, 4.12], [7.42, 3.47, 7.03], [3.97, 7.64, 0.64]]}}, "density": {"method": "The volume that VASP's r²SCAN gave after the learned potential's quench.", "known_error": "Against 31 measured amorphous metals it was 3% high on average, and its root-mean-square error in a change was 9%.", "g_per_cm3": 6.57}}